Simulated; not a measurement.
{"formula": "MgIn2GeN4", "space_group": "I-42m", "property": "core-level shift in X-ray photoemission", "of": {"line": "N 1s", "reference": "TiN, in space group 225"}, "method": {"name": "r²SCAN without spin–orbit coupling, with a core electron taken out of one atom in a supercell of 64 atoms, and the valence electrons relaxed (ΔSCF). Our own script subtracts the reference crystal's result", "program": "VASP 6.6.1, with our DFT code and pydefect 0.10.1 for a charged supercell's images", "known_error": "In our tests on 31 lines of mostly covalent crystals with a gap and no oxygen or halogen, it missed the measured shifts by 0.3 eV on average, usually too high, and by about 0.9 in diamond, AlN and ZnS, while in ionic oxides most shifts were about 1 eV too high."}, "notes": ["The hole leaves the supercell charged. The screening part includes a correction of +0.36 eV for its periodic images, with the electrons' permittivity of 6.0 to 6.2 that our DFT code gives in r²SCAN.", "Counted from the valence band's top, as the known error's measurements of such crystals are too, a shift tells as much of that top as of the atom's charge. Counted from the Fermi level, as most spectra are, the line would lie higher by up to that top's real distance from the conduction band. The top is r²SCAN's, whose error differs between kinds of state, so a small shift between two crystals with unlike tops may be the functional's.", "A positive shift is a higher binding energy than the reference's. The initial-state part is from the level's depth in the ground state, and the screening part is positive where the hole is screened less well than in the reference. Satellites, vibrations and surfaces are left out.", "The level's depth is from the crystal's own cell, and the screening part from two runs of the supercell with the same settings, with the hole and without. There the hole's atom is a species of its own, and the others may have softer PAW files.", "The reference was calculated at its measured structure.", "The remaining notes are on the crystal's structure and ground state.", "The gap in r²SCAN is typically 20 to 30% too narrow, by our tests."], "values": {"binding_energy_from_the_valence_band_top_eV": 395.16, "binding_energy_shift_eV": -2.01, "initial_state_part_eV": -2.59, "screening_part_eV": 0.58, "counted_from": "the valence band's top", "reference_counted_from": "the Fermi level"}, "structure": {"cell": {"a": 4.838, "c": 9.295}, "sites": [["Mg", "2a", 0, 0, 0], ["In", "4d", 0, 0.5, 0.25], ["Ge", "2b", 0, 0, 0.5], ["N", "8i", 0.2295, 0.2295, 0.3891]], "relaxed_in": "r²SCAN", "starting_structure": "a calculated one from the Alexandria database"}, "ground_state": {"method": "r²SCAN", "program": "our DFT code", "energy_above_hull_meV_per_atom": 40, "magnetic_order": "none"}, "run_times": {"this_property": ["Our DFT code, r²SCAN DFPT permittivity and Born charges with their ground state (8 atoms, 200 k-points, 8×8×8 k-mesh for the density and further k-points of its own for the field's response): 25 s on 16 vCPUs (AMD EPYC).", "pydefect, image-charge correction: 1 s on 4 vCPUs (Intel Xeon).", "Its runs, timed or not, include those on its reference."]}}